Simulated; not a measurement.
{"formula": "Rb2Th2S5", "space_group": "Cmce", "property": "effective masses", "method": {"name": "r²SCAN+rVV10 without spin–orbit coupling or phonons, as the bare bands' conductivity masses, averaged over each edge's carriers at 300 K", "program": "The DFT code and BoltzTraP2 26.3.1", "known_error": "We have no test on the bands of thorium, whose masses depend strongly on the functional."}, "notes": ["A carrier's mass is the harmonic mean over directions.", "The distance to the next band is the least at one k-point, among the states within 0.1 eV of the edge.", "Values are capped at 50 mₑ. A heavier mass is only rough, and the interpolation's noise can make it far too light.", "In reality an actinide's 5f bands are much changed by spin–orbit coupling and by correlation, which are left out, so the figures for any edge that is made of them are only a rough guide.", "Coordinates of k are in the reciprocal axes of the conventional cell.", "The remaining notes are on the crystal's structure and ground state.", "The gap in r²SCAN+rVV10 is typically 20 to 30% too narrow, by our tests.", "With spin–orbit coupling a gap in r²SCAN+rVV10 is usually too narrow, so it needn't be nearer the real one than the gap without."], "structure": {"cell": {"a": 15.896, "b": 7.874, "c": 7.88}, "sites": [["Rb", "8d", 0.2074, 0, 0], ["Th", "8f", 0, 0.1648, 0.3352], ["S", "4a", 0, 0, 0], ["S", "16g", 0.1103, 0.1444, 0.6442]], "relaxed_in": "r²SCAN+rVV10", "starting_structure": "a calculated one from the Alexandria database"}, "values": {"electron_mass_mₑ": 0.8, "electron_masses_by_direction_mₑ": {"along c": 0.54, "along b": 0.56, "along a": 8.1}, "electron_density_of_states_mass_mₑ": 1.2, "effective_density_of_conduction_states_at_300_K_per_cm3": 3.2e+19, "conduction_bottom_at": "zone-boundary point k = (1, 0, 0)", "distance_to_the_next_conduction_band_eV": 1.12, "hole_mass_mₑ": 1.1, "hole_masses_by_direction_mₑ": {"along c": 0.75, "along b": 0.76, "along a": "over 50"}, "hole_density_of_states_mass_mₑ": 3.4, "effective_density_of_valence_states_at_300_K_per_cm3": 1.6e+20, "valence_top_at": "Γ", "distance_to_the_next_valence_band_eV": 0.0}, "ground_state": {"method": "r²SCAN+rVV10", "program": "dft", "energy_above_hull_meV_per_atom": 4, "magnetic_order": "none"}, "notes_on_the_results": {"notes": ["The valence band comes within 0.02 eV of its top at the zone-boundary point k = (1, 0, 0) too.", "Holes, whose edge lies at Γ: 0.75 mₑ along c, 0.76 along b and 110 along a, with a harmonic mean of 1.13. Their band comes within 0.02 eV of that edge at the zone-boundary point k = (1, 0, 0), where the gap counts as direct. Their density-of-states mass, with all bands and valleys, is 3.42 mₑ. At the edge's own wavevector, the next band lies 0.01 eV lower. Among the states within 0.1 eV of the edge, that vertical distance falls to zero."]}, "run_times": {"this_property": ["r²SCAN+rVV10 single point with band energies, 6 runs (18 atoms, 3×3×3 k-mesh): from 10 s (bands at 36 k-points) to 47 s (bands at 320 k-points) on 16 vCPUs, summing to 3.4 min.", "r²SCAN+rVV10 single point with band energies (18 atoms, 3×3×3 k-mesh, bands at 1 k-point): 23 s on 4 vCPUs (Intel Xeon).", "BoltzTraP2, band interpolation and Boltzmann transport (18 atoms, 4 bands, 724 irreducible k-points): 12 s on 4 vCPUs (AMD EPYC).", "Together these used 56 vCPU-minutes."]}}